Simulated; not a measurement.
{"formula": "VCoRuAl", "space_group": "F-43m", "property": "altermagnetism and spin splitting", "method": {"name": "r²SCAN", "program": "dft", "known_error": "Its classing of a given order agreed with a second analysis for all 137 antiferromagnets in our tests, so it is as sure as the calculated order and structure."}, "notes": ["The remaining notes are on the crystal's structure and ground state.", "r²SCAN puts the magnetic metals Cr, Fe and Co too low in energy beside many of their compounds, so one that has been made can seem unstable, most of all where that element is among its competing phases.", "r²SCAN can give a metal moments that are too large, or that the real one lacks, and can choose the wrong order."], "values": {"is_altermagnet": false, "largest_spin_moment_within_a_sphere_μB": 1.34}, "structure": {"cell": {"a": 5.861}, "sites": [["V", "4a", 0, 0, 0], ["Co", "4c", 0.25, 0.25, 0.25], ["Ru", "4d", 0.75, 0.75, 0.75], ["Al", "4b", 0.5, 0.5, 0.5]], "relaxed_in": "r²SCAN", "starting_structure": "a calculated one from the Open Quantum Materials Database"}, "ground_state": {"method": "r²SCAN", "program": "dft", "energy_above_hull_meV_per_atom": 53, "magnetic_order": "antiferromagnetic"}, "notes_on_the_results": {"notes": ["In the calculated order, spins are opposed in 2/3 of the Co–Co pairs at 4.14 Å and in none at 5.86 Å. The real crystal's pattern can be another.", "It isn't an altermagnet, since a translation takes one spin's atoms to the other's, which makes the two spins' bands the same at every k-point. None of the orders that were searched is one."]}}